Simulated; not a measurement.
{"formula": "MgZr2Pd2Zn2", "space_group": "C2/m", "property": "electric field gradients and quadrupole couplings", "method": {"name": "r²SCAN", "program": "our DFT code", "known_error": "In our tests on 74 crystals, 83 quadrupole couplings of various elements lay typically 10% from the measured ones, and within 25% four times in five, though small ones can be far off."}, "notes": ["The gradients are for atoms at rest. Vzz is the tensor's principal value of largest size. A coupling is the size of eQVzz/h, for the isotope's tabulated quadrupole moment Q (Stone, IAEA, INDC(NDS)-0833, 2021).", "The gradient at Pd is what is left of large parts that cancel. In our repeats of gradients over 0.3 × 10²¹ V/m² that passed our other checks, our DFT code's and VASP's sizes differed by over a quarter at 3 of 36 sites of Pd and 12 of 55 of Pt."], "caution": "Some of these results are doubtful; see the notes after them.", "structure": {"cell": {"a": 9.189, "b": 4.396, "c": 6.378, "beta": 109.17}, "sites": [["Mg", "2a", 0, 0, 0], ["Zr", "4i", 0.3583, 0, 0.2438], ["Pd", "4i", 0.3494, 0, 0.7966], ["Zn", "4i", 0.1146, 0, 0.4397]], "relaxed_in": "r²SCAN", "starting_structure": "a calculated one from the Alexandria database"}, "values": {"sites": {"Mg": {"Vzz_1e21_V_per_m2": 2.89, "asymmetry": 0.28, "isotope": "25Mg", "quadrupole_coupling_size_MHz": 13.9, "highest_NQR_line_MHz": 4.11}, "Zr": {"Vzz_1e21_V_per_m2": -2.41, "asymmetry": 0.48, "isotope": "91Zr", "quadrupole_coupling_size_MHz": 10.2, "highest_NQR_line_MHz": 2.95}, "Pd": {"Vzz_1e21_V_per_m2": 4.7, "asymmetry": 0.56, "isotope": "105Pd", "quadrupole_coupling_size_MHz": 75.0, "highest_NQR_line_MHz": 21.4}, "Zn": {"Vzz_1e21_V_per_m2": 1.68, "asymmetry": 0.38, "Vzz_axis": "at 33° to its shortest bond (to Zn)", "isotope": "67Zn", "quadrupole_coupling_size_MHz": 4.96, "highest_NQR_line_MHz": 1.45}}}, "ground_state": {"method": "r²SCAN", "program": "our DFT code", "energy_above_hull_meV_per_atom": 54, "magnetic_order": "none"}, "notes_on_the_results": {"notes": ["At Mg, Zr and Pd, a coarser mesh of k-points may change the gradient by up to a quarter, or by 0.04 × 10²¹ V/m² where it is small."]}, "run_times": {"this_property": ["Our DFT code, r²SCAN single point with electric field gradients, 2 runs (7 atoms): 20 s (1,875 k-points) and 30 s (3,388 k-points) on 16 vCPUs (AMD EPYC)."]}}